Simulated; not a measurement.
{"film": "amorphous In–Ga–Zn oxide (In:Ga:Zn = 5:1:6)", "defect": "two H in an oxygen vacancy", "method": "Plane-wave PAW DFT in VASP 6.6.1, with the potentials In_d, Ga_d_GW, Zn, O and H, at 450 eV, in a periodic amorphous cell of about 72 metal atoms, made self-consistent at the one k-point (¼, ¼, ¼). Each run begins with a rough one in PBEsol, which in a charged cell gives a BRMIX warning, as it starts from neutral atoms. Every run is a single point at a structure that r²SCAN relaxed in our DFT code, in a cell that a learned potential had quenched. A defect's structure is a minimum from a search about one site. It needn't be the lowest there, nor its charge the stable one. The cell has one defect for about 100 O, and a uniform background cancels any charge. Its O are matched to the perfect film's by the least movement, which also names any vacant site, and a distance from the defect is from the nearest of that site and its H. r²SCAN and LAK are meta-GGAs, and HSE06 is a screened hybrid. A quadrupole coupling, as NMR sees it, is C_Q = eQV_zz/h, where V_zz is the largest principal value in size of the electric field gradient at the nucleus, with the atoms at rest and no spin. η is that tensor's asymmetry, from 0 to 1, and near 1 the sign of C_Q means little. Q is 2.85783 for ²H, −25.58 for ¹⁷O, 772 for ¹¹⁵In, 107 for ⁷¹Ga and 122 for ⁶⁷Zn, in mb (Pyykkö, Mol. Phys. 116, 1328, 2018), the last good to 8%. The cores are frozen, so their polarisation is left out. The atoms described are any H, any hydroxyl's O, the nearest metal to any H on metal and, where electrons are trapped, the nearby metal or pair of metals whose spheres gain most s electrons in r²SCAN. Beside an H, those must also match the metals that hold the electrons in our DFT code. If that leaves no O or no metal, the most changed one is added, which is that within 4 Å whose 1s level the defect moves most, up or down. In, Ga and Zn count as bonded to O within 2.65, 2.35 and 2.5 Å, and to H within 2.45, 2.2 and 2.25, and H to O within 1.3.", "film's_making": "The film is modelled by 7 cubic, periodic and stoichiometric cells of 162 atoms, with no surface and no hydrogen of their own. A learned potential cooled each from a melt, at 10 K/ps from 1,900 to 700 K, at no pressure. 1 more of this film's cells was dropped for beginning to crystallise. r²SCAN relaxed the cells to zero pressure, though a cube keeps a shear stress of about 1 GPa, and aged them: it put a vacancy (neutral, and +2) or a proton at each O, or a hydride beside each metal atom, relaxed, undid that and relaxed again, and kept any form that was over 0.04 eV lower with no O–O or metal–metal bond. A wider search can still find lower ones. A sputtered or ALD film isn't made so, and its structure may differ.", "known_errors": "Against PySCF's r²SCAN with all electrons in 11 small molecules, the gradients at In, Ga and Zn were on average 10 to 12% too small with the usual potentials, and 2 to 4% with semicore ones, which free the next s and p shells. With either they were about 4% too small at O, and 3% too large at H. In four cells of amorphous InGaZnO₄, semicore potentials raised In's by 10%, Ga's by 9% and Zn's by 4%. No value here is corrected for that. In five defects' cells with the usual potentials, a cutoff of 600 eV or four k-points moved an element's in r²SCAN by under 1% on average. No larger cell was tried, and no second code has repeated a film.", "lab_check": "Against seven measured couplings of Zn, Ga and O in crystalline oxides and hydroxides, r²SCAN's median miss was 20%, which misses our bar of 15%, LAK's 20% and HSE06's 18%. r²SCAN's were 20 to 26% too small at three Ga, 43% at the one Zn, and up to 17% too large at three O. With semicore potentials, which we tried afterwards, its median miss was 18%. We found none at In or H, or in a film.", "series": "Quadrupole couplings: pairs of H in oxygen vacancies in amorphous In–Ga–Zn oxide (In:Ga:Zn = 5:1:6)", "cell": {"name": "cell 6, site 130", "atoms_with_no_defect": "In30 Ga6 Zn36 O90", "side_Å": 12.75, "film's_density_g/cm³": 6.14}, "charge": "0", "hydrogen_is": "two H on metals", "metals_about_the_vacant_site_in_the_perfect_film": "InZn2", "atoms_within_4_Å_of_the_defect_or_described_below,_by_their_numbers_in_this_cell,_xyz_in_Å": "the vacant site: -1.90 -0.21 0.17; H 161: 0.00 0.00 0.00; H 162: -2.60 0.25 0.07; Zn 68: -1.90 1.66 0.38; Zn 56: -3.80 -0.86 -0.59; In 15: -0.61 -1.29 -1.04; Zn 39: 0.43 1.33 -2.01; O 126: -2.61 -1.84 -1.66; O 78: -0.48 2.47 -0.69; Zn 65: -4.76 1.76 0.65; O 118: 2.32 -1.46 -0.16; Zn 61: -1.34 -2.12 2.12; O 101: -5.36 -0.03 -0.04; Zn 45: -3.92 -0.86 2.27; O 150: -3.62 -2.28 0.95; O 149: -3.38 2.99 -0.04; O 159: -0.19 -0.30 -2.85; O 95: -4.17 1.11 2.35; O 146: -0.76 -2.88 0.41; O 137: -0.97 1.85 2.10; In 14: 2.86 0.79 -0.10; O 107: 2.33 0.52 1.94; O 105: -2.31 -0.87 3.32; In 24: 2.07 -1.64 2.00; O 153: 2.31 1.43 -2.00; O 143: 0.55 -2.82 -2.13; Zn 49: 0.17 3.47 0.93; In 27: 0.83 1.63 3.13; In 7: -2.63 -3.73 -0.35; O 136: 0.35 -1.85 3.19; In 25: -2.45 1.28 3.66; O 117: -4.95 1.62 -2.75; In 16: 1.53 -3.58 -0.47", "about_this_form": ["The film doesn't go back once this defect is undone, so its changes include a lasting rearrangement."], "nuclei": [{"nucleus": "²H of atom 161", "is": "an H on metal", "neighbours_(and_how_many_O_each_metal_has)": "In at 1.77 Å (4 O); nearest O at 2.61 and 2.74 Å", "C_Q_MHz": {"r²SCAN": 0.051, "LAK": 0.053, "HSE06": 0.052}, "η": {"r²SCAN": 0.04, "LAK": 0.03, "HSE06": 0.04}}, {"nucleus": "²H of atom 162", "is": "an H on metal", "neighbours_(and_how_many_O_each_metal_has)": "Zn at 1.61 Å (3 O), Zn at 1.76 Å (3 O); nearest O at 2.71 and 2.79 Å", "C_Q_MHz": {"r²SCAN": 0.084, "LAK": 0.086, "HSE06": 0.087}, "η": {"r²SCAN": 0.08, "LAK": 0.09, "HSE06": 0.07}}, {"nucleus": "¹⁷O of atom 159", "is": "the most changed O within 4 Å", "neighbours_(and_how_many_O_each_metal_has)": "Zn at 1.94 Å (4 O), Zn at 2.00 Å (4 O), In at 2.11 Å (4 O), In at 2.11 Å (6 O)", "from_the_defect_Å": 2.87, "in_the_perfect_film": "Zn at 1.94 Å (4 O), Zn at 2.06 Å (4 O), In at 2.09 Å (5 O), In at 2.15 Å (6 O)", "moved_from_there_Å": 0.15, "in_the_perfect_film_in_r²SCAN": {"C_Q_MHz": -3.27, "η": 0.38}, "C_Q_MHz": {"r²SCAN": -2.69, "LAK": -2.56, "HSE06": -2.83}, "η": {"r²SCAN": 0.61, "LAK": 0.54, "HSE06": 0.65}}, {"nucleus": "¹¹⁵In of atom 15", "is": "the nearest metal to an H on metal", "neighbours": "O at 2.11, 2.16, 2.17 and 2.21 Å; H at 1.77 Å; nearest metal Zn at 2.98 Å", "from_the_defect_Å": 1.77, "in_the_perfect_film": "O at 2.09, 2.09, 2.11, 2.13 and 2.29 Å; nearest metal Zn at 2.99 Å", "moved_from_there_Å": 0.26, "in_the_perfect_film_in_r²SCAN": {"C_Q_MHz": 207, "η": 0.51}, "C_Q_MHz": {"r²SCAN": 339, "LAK": 334, "HSE06": 351}, "η": {"r²SCAN": 0.56, "LAK": 0.56, "HSE06": 0.55}}, {"nucleus": "⁶⁷Zn of atom 68", "is": "the nearest metal to an H on metal", "neighbours": "O at 1.95, 1.97 and 2.04 Å; H at 1.61 Å; nearest metal Zn at 2.80 Å", "from_the_defect_Å": 1.61, "in_the_perfect_film": "O at 1.90, 1.98, 1.99 and 2.00 Å; nearest metal Zn at 2.75 Å", "moved_from_there_Å": 0.1, "in_the_perfect_film_in_r²SCAN": {"C_Q_MHz": -12.9, "η": 0.78}, "C_Q_MHz": {"r²SCAN": -15.5, "LAK": -15.8, "HSE06": -16.1}, "η": {"r²SCAN": 0.95, "LAK": 0.95, "HSE06": 0.94}}], "other_atoms_within_4_Å": {"columns": "the atom (and its neighbours), its distance from the defect in Å, C_Q in MHz in the perfect film in r²SCAN, the same here in r²SCAN, LAK and HSE06, and η here in r²SCAN", "rows": ["Zn 56 (3 O and 1 H, was 4 O) 1.76 28.1 -39.4 -39.4 -41.7 0.10", "Zn 39 (4 O) 2.45 24.5 25.0 25.4 25.2 0.19", "O 126 (In2Zn2, was InZn3) 2.56 1.13 -1.48 -1.50 -1.49 0.96", "O 78 (InZn3) 2.61 2.51 -1.86 -1.75 -1.95 0.58", "Zn 65 (4 O) 2.70 29.6 33.0 33.4 33.2 0.40", "O 118 (In4, was In3) 2.74 3.68 3.22 2.99 3.43 0.13", "Zn 61 (4 O, was 5 O) 2.78 -22.5 -23.3 -23.7 -24.4 0.86", "O 101 (Zn4) 2.78 -2.14 -2.06 -1.99 -2.09 0.73", "Zn 45 (4 O) 2.80 26.3 26.5 27.0 26.9 0.26", "O 150 (In2Zn2, was In2Zn3) 2.81 2.65 2.46 2.30 2.62 0.48", "O 149 (In2Zn2) 2.85 -2.69 2.33 2.13 2.51 0.86", "O 95 (In2Zn2) 2.90 1.52 1.55 1.43 1.67 0.75", "O 146 (In3Zn) 2.91 1.03 1.38 1.30 1.44 0.59", "O 137 (In2Zn2) 2.96 4.47 4.15 3.84 4.39 0.88", "In 14 (5 O) 2.96 -124 -171 -169 -183 0.57", "O 107 (In4) 3.08 -1.52 -1.95 -1.79 -2.10 0.41", "O 105 (InZn3) 3.24 1.63 -1.40 -1.31 -1.51 0.99", "In 24 (5 O) 3.31 43 102 101 106 0.82", "O 153 (InZn2) 3.37 3.47 4.18 3.93 4.40 0.66", "O 143 (In3Ga) 3.58 -2.07 -1.78 -1.71 -1.87 0.61", "Zn 49 (5 O) 3.60 14.0 12.8 13.1 13.0 0.27", "In 27 (5 O) 3.63 296 282 277 300 0.25", "In 7 (6 O) 3.63 -63 -101 -101 -107 0.63", "O 136 (In3Zn) 3.70 2.83 2.83 2.63 3.02 0.28", "In 25 (6 O) 3.74 137 122 120 127 0.48", "O 117 (InZn3) 3.92 -1.73 -1.98 -1.83 -2.02 0.75", "In 16 (6 O, was 5 O) 3.92 -415 -305 -303 -321 0.65"]}, "run_times": ["r²SCAN ground state, with core levels and field gradients, in VASP, 2 runs (162 to 163 atoms): 634 to 843 s each on 16 vCPUs (AMD EPYC, Intel Xeon).", "LAK ground state, with core levels and field gradients, in VASP (163 atoms): 575 s on 16 vCPUs (AMD EPYC).", "HSE06 ground state, with core levels and field gradients, in VASP (163 atoms): 2,961 s on 16 vCPUs (Intel Xeon)."]}